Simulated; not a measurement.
{"formula": "Li2SeO4·H2O", "space_group": "P2_1", "property": "lattice thermal conductivity", "of": {"temperature_K": 600}, "method": {"name": "the phonons' Boltzmann equation with three-phonon, four-phonon and isotope scattering, and wave-like tunnelling between branches, on forces from r²SCAN", "program": "The DFT code, phono3py 4.13 and FourPhonon 1.3, with our own scripts for the force constants", "known_error": "In our tests near 300 K, some in PBEsol, crystals that were too anharmonic for this method or had imaginary modes came out at 0.3 to 4 times the measured value."}, "notes": ["An element's sites are numbered in the order in which the structure lists them.", "Wavevectors q are in the reciprocal axes of the conventional cell.", "The remaining notes are on the crystal's structure and ground state.", "The gap in r²SCAN is typically 20 to 30% too narrow, by our tests."], "caution": "Some of these results are doubtful; see the notes after them.", "structure": {"cell": {"a": 5.588, "b": 4.98, "c": 8.411, "beta": 107.28}, "sites": [["Li", "2a", 0.0607, 0, 0.3975], ["Li", "2a", 0.1843, 0.5114, 0.003], ["H", "2a", 0.4574, 0.8762, 0.3215], ["H", "2a", 0.5086, 0.115, 0.4509], ["Se", "2a", 0.2175, 0.012, 0.7924], ["O", "2a", 0.0542, 0.1336, 0.6107], ["O", "2a", 0.109, 0.1399, 0.9379], ["O", "2a", 0.1795, 0.6835, 0.7894], ["O", "2a", 0.4085, 0.9549, 0.4133], ["O", "2a", 0.4884, 0.5957, 0.1738]], "relaxed_in": "r²SCAN", "starting_structure": "a measured one from the Crystallography Open Database"}, "values": {"conductivity_W_per_m_K": null}, "ground_state": {"method": "r²SCAN", "program": "dft", "energy_above_hull_meV_per_atom": 2, "magnetic_order": "none"}, "notes_on_the_results": {"notes": ["The conductivity isn't settled, since the calculation gives its phonons a mean width of 43.4% of their frequencies, counting none as over 100%, which is too wide for the method, whose limit is 8%. That width may be the method's error, since the crystal has stiff bonds, with phonons up to 3675 cm⁻¹, and where such bonds swing, as in a molecular ion, this method can overstate four-phonon scattering. Without four-phonon scattering, whose calculated rates are unsure once they are so high, the mean width would be 7.1%. The fitted force constants give no imaginary phonon.", "The solution itself came to 1.99 W/(m K), as a mean over directions. That and the figures below may be far off, and count as no values. In our tests, crystals that were too anharmonic mostly came out at 0.4 to 0.9 times their measured conductivities, but CuI at 4 times. The force constants were fitted to the forces in 142 randomly displaced supercells, with Born charges found by perturbation theory with r²SCAN.", "By direction, the solution came to 1.58 W/(m K) along a, 2.42 along b and 2.03 along c, and its principal values are 1.50, 2.03 and 2.42. The lowest lies 6° from the normal to b and c.", "The heat capacity is 3.04 MJ/(m³ K). In displacements as large as classical thermal motion's, the cubic forces are 28% of the harmonic ones. The strongest bonds set that figure, which says little of a loosely held atom. Over all the modes, most of which carry little heat, the phonons' widths are on average 43.4% of their frequencies, and would be 7.1% without four-phonon scattering. Four-phonon collisions make 54% of the scattering of those that carry the heat.", "Half of the heat is carried by phonons below 38 cm⁻¹, and nine tenths below 129, in a spectrum that reaches 3675 and whose widest gap runs from 1602 to 3539. Half is carried by free paths of over 5.6 nm, in modes that hold 0.36% of the heat capacity. Half is carried by phonons that are faster than 2.4 km/s, and half by those that live longer than 2.2 ps. These medians follow whichever modes still carry the heat, so more scattering can raise them.", "By frequency, in steps of 25 cm⁻¹ from zero, the shares of the heat are 19, 47, 18, 3, 2, 1, 0, 1, 2 and 2%, with 5% above 250. By branch, counted from the lowest at each wavevector, the first 6 carry 27, 40, 17, 2, 1 and 0%, and the other 54 together 12%.", "These are the 8 modes with the largest shares of the heat on this mesh of 315 wavevectors, each with its number of equivalent wavevectors, its frequency, speed and lifetime, and their joint share: branch 2 at q = (0, 0, 1/5), ×2, 26 cm⁻¹, 3.1 km/s, 9.1 ps, 5.2%; branch 2 at q = (1/7, 0, 0), ×2, 24 cm⁻¹, 2.6 km/s, 10 ps, 4.5%; branch 2 at q = (0, 1/9, 0), ×2, 24 cm⁻¹, 3.2 km/s, 7.4 ps, 3.9%; branch 2 at q = (0, 1/9, 1/5), ×4, 30 cm⁻¹, 2.7 km/s, 4.6 ps, 3.3%; branch 3 at q = (1/7, 0, 0), ×2, 37 cm⁻¹, 4.0 km/s, 3.0 ps, 3.1%; branch 2 at q = (1/7, 1/9, 0), ×4, 33 cm⁻¹, 2.8 km/s, 3.3 ps, 2.7%; branch 3 at q = (0, 0, 1/5), ×2, 36 cm⁻¹, 4.1 km/s, 2.6 ps, 2.6%; branch 1 at q = (0, 0, 1/5), ×2, 19 cm⁻¹, 2.4 km/s, 7.7 ps, 2.6%. The modes nearest Γ also stand for the longer waves that the mesh misses, so their shares, and those of the lowest frequencies, depend on the mesh. The four-phonon rates are sampled at random, so the lifetime and share of a mode that is scattered mostly that way can be far off.", "It would be 29% higher without four-phonon scattering, the same with one isotope of each element, and the same by relaxation times, which treat every collision as resisting the flow. Tunnelling between modes gives 82% of it, or 1.6 W/(m K), which is left out of the shares of the heat above. Our own correction for the longest sound waves, which phono3py's mesh samples poorly, gives 4% of the conductivity. In grains of 100 nm, whose walls scatter every phonon, it is 1.95 W/(m K), or 98% as much. That includes 1.6 W/(m K) of tunnelling, which was calculated again with the walls' scattering added to the modes' widths. Of the heat in those grains, tunnelling aside, half is carried below 43 cm⁻¹ and nine tenths below 159, and the lowest three branches carry 83%. With tunnelling, the conductivity within such a grain is 1.55 W/(m K) along a, 2.40 along b and 1.98 along c. Tunnelling isn't calculated again for the mean values without four-phonon scattering and with one isotope of each element, but is held at 1.6 W/(m K).", "By the fitted force constants, the lowest optical mode at Γ is 75 cm⁻¹, with 59% of its kinetic energy on O (20% on O4 and 19% on O2) and 34% on Se; and the lowest mode of the waves that double the cell, at q = (0, 0, 1/2), is 41 cm⁻¹, moving the atoms mostly along a, with 50% of its kinetic energy on Se and 44% on O (16% on O2 and 12% on O5). A mode can be low because its atoms are heavy, so these shares needn't show which atom is held most loosely.", "At 600 K its phonons are strongly damped. Heat then also shifts their frequencies, which is left out, and can change the value by a third or more. The widths and the four-phonon share may be too high, and the conductivity too low, since the crystal has stiff bonds, with phonons up to 3675 cm⁻¹, and where such bonds swing, as in a molecular ion, this method can overstate four-phonon scattering. Hydrogen's zero-point motion is large, and its effect on the force constants is left out. In our test, r²SCAN gave LiH 1.5 times its measured conductivity, and NaH 3 times a pressed pellet's.", "A separate calculation of its harmonic spectrum, by frozen waves, found no imaginary mode at its own wavevectors."]}, "run_times": {"this_property": ["Drawing of randomly displaced supercells: 4 s on 4 vCPUs (AMD EPYC).", "r²SCAN single point, 136 runs: from 5 s (80 atoms, 4 k-points) to 16 s (100 atoms, 2×2×2 k-mesh) on 16 vCPUs (AMD EPYC), summing to 22 min.", "r²SCAN single point, 10 runs: from 11 s to 22 s (both of those: 60 atoms, 6 k-points) on 4 vCPUs (AMD EPYC), summing to 2.7 min.", "r²SCAN DFPT permittivity and Born charges with their ground state (20 atoms, 48 k-points, further k-points of its own for the field's response): 13 s on 16 vCPUs (AMD EPYC).", "phono3py and FourPhonon, phonon Boltzmann transport with three-phonon scattering and randomly sampled four-phonon processes, after a fit of force constants to given forces (20 atoms, 315 three-phonon q-points): 12 min on 16 vCPUs (AMD EPYC).", "Together these used 9.2 vCPU-hours."]}}